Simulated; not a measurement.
{"material": "amorphous Al₂O₃ on Ga₂AsSb", "family": "amorphous insulators on silicon, germanium and other cubic channels", "design": {"channel": "Ga2AsSb", "host": "Al", "guest": null, "share": 0.2, "nitrogen": 0}, "what": "one periodic stack of amorphous Al₂O₃ and Ga₂AsSb(001), with two interfaces", "formula": "Al68Ga48As20O114Sb20", "method": "A stack is periodic, with two abrupt interfaces on Ga₂AsSb(001), and has no native oxide, interlayer, hydrogen or fixed charge. Both of the channel's faces end in Ga. The insulator has just enough extra anions to take the electrons of the faces' cut bonds. The channel is an unstrained, ordered cell of eight atoms, and not a random alloy. The insulator was melted and quenched between the faces by the learned potential PET-MAD, with every mass set to 25 u, under restraints that keep the channel whole, its back bonds free of anions, the anions apart and the film unpolarised. Then r²SCAN relaxed it for up to about eight steps at one k-point, with the channel's inner planes held, and lined up the two sides by the potentials at their atoms. The insulator's edges are medians over 6 cells of the glass alone, which PET-MAD quenched and r²SCAN relaxed. They are from PBE0 with 1/ε∞ of exact exchange, in one snapshot of PET-MAD's zero-point and 300 K vibrations. The channel's edges are HSE06's at r²SCAN's lattice, with the valence edge raised as spin–orbit coupling raises r²SCAN's. The code is our DFT code, but for the channel's lattice and spin–orbit shift and the glass's ε∞, which are VASP's.", "check_against_measurements": {"summary": "This method failed its check, against internal photoemission from one group on 12 channels and photoemission from seven groups on silicon. Between channels, a change in the insulator's conduction edge over the channel's valence edge was 0.68 eV off (root mean square), where 0.5 was allowed and predicting no change gives 0.70. A change of insulator was 0.69 eV off for electrons, against 0.64, and 0.87 for holes, against 0.92. Without silica, both were about twice as far off as predicting no change. Against internal photoemission, the conduction edges of insulators other than silica lay 0.5 eV too low on silicon, on average, and 0.5 eV too high on germanium. Barriers for holes were 0.7 eV too high on average, and Al₂O₃'s and HfO₂'s on silicon 0.9 to 2.3 eV too high. Nine of the alloy channels weren't compared, SiGe among them. The channel's gap, which the barrier for electrons subtracts, is unchecked, as are the density, the permittivity and the bonds.", "properties": {}}, "caveats": ["The potential feels no long-range field, and it sets where the ions near the interface end up, and so the interface's dipole. Melting eight pairs again in r²SCAN moved their mean barriers by up to 0.7 eV, and the standard errors leave that out.", "A stack has a gap if r²SCAN gives it over 0.3 eV at its one k-point. The others are averaged in, and the mean is unsound if they are the majority.", "By our own rule, a cell is partly crystallised if its cations' strongest Bragg peak is over half a perfect crystal's. Glassy ones have 0.15 to 0.4 of it, and some lie between.", "The hybrid's gaps of these glasses can miss those of real films by about 2 eV either way. Silica's is 9.9 eV against a measured 8.9 (Afanas'ev and Stesmans, 2000)."], "this_stack": {"electron_barrier_ev": 2.398, "hole_barrier_ev": 4.447, "r2scan_gap_at_one_k_point_ev": 1.162}, "mean_of_all_stacks": {"electron_barrier_ev": 2.647, "hole_barrier_ev": 4.198, "percent_with_a_gap": 100.0}, "partly_crystallised": false, "strongest_bragg_peak_of_the_cations": 0.158, "mean_atom_of_the_channel_faces": {"bonds_to_insulator_anions": 1.938, "bonds_to_insulator_cations": 0.375, "bonds_along_the_face": 0.0, "share_with_under_four_bonds": 0.062}, "largest_force_left_ev_angstrom": 0.101, "quench_ps": 13.8, "structure_from_learned_potential": {"lattice_angstrom": [[11.814, 0.0, 0.0], [0.0, 11.814, 0.0], [0.0, 0.0, 32.862]], "sites_fractional": [["Ga", 0.9948, 0.9835, 0.4484], ["Ga", 0.3189, 0.3018, 0.4582], ["Ga", 0.0303, 0.4916, 0.454], ["Ga", 0.2165, 0.7377, 0.4432], ["Ga", 0.5521, 0.032, 0.456], ["Ga", 0.7417, 0.2573, 0.4479], ["Ga", 0.5164, 0.4974, 0.45], ["Ga", 0.7658, 0.7863, 0.4452], ["As", 0.1504, 0.3791, 0.4083], ["Sb", 0.3865, 0.1291, 0.4121], ["As", 0.1191, 0.8774, 0.4006], ["Sb", 0.3774, 0.6267, 0.4065], ["As", 0.6285, 0.379, 0.4023], ["Sb", 0.8897, 0.1397, 0.4065], ["As", 0.6275, 0.889, 0.4051], ["Sb", 0.8791, 0.6177, 0.4099], ["Ga", 0.0243, 0.2597, 0.3613], ["Ga", 0.2463, 0.0062, 0.3617], ["Ga", 0.0021, 0.7429, 0.3598], ["Ga", 0.2455, 0.5069, 0.3597], ["Ga", 0.5088, 0.2482, 0.3605], ["Ga", 0.7494, 0.0093, 0.3608], ["Ga", 0.5103, 0.7548, 0.3616], ["Ga", 0.746, 0.5059, 0.3603], ["As", 0.125, 0.125, 0.3146], ["Sb", 0.375, 0.375, 0.3146], ["As", 0.125, 0.625, 0.3146], ["Sb", 0.375, 0.875, 0.3146], ["As", 0.625, 0.125, 0.3146], ["Sb", 0.875, 0.375, 0.3146], ["As", 0.625, 0.625, 0.3146], ["Sb", 0.875, 0.875, 0.3146], ["Ga", 0.0087, 0.0, 0.2696], ["Ga", 0.2413, 0.25, 0.2696], ["Ga", 0.0087, 0.5, 0.2696], ["Ga", 0.2413, 0.75, 0.2696], ["Ga", 0.5087, 0.0, 0.2696], ["Ga", 0.7413, 0.25, 0.2696], ["Ga", 0.5087, 0.5, 0.2696], ["Ga", 0.7413, 0.75, 0.2696], ["As", 0.125, 0.375, 0.2247], ["Sb", 0.375, 0.125, 0.2247], ["As", 0.125, 0.875, 0.2247], ["Sb", 0.375, 0.625, 0.2247], ["As", 0.625, 0.375, 0.2247], ["Sb", 0.875, 0.125, 0.2247], ["As", 0.625, 0.875, 0.2247], ["Sb", 0.875, 0.625, 0.2247], ["Ga", 0.0087, 0.25, 0.1797], ["Ga", 0.2413, 0.0, 0.1797], ["Ga", 0.0087, 0.75, 0.1797], ["Ga", 0.2413, 0.5, 0.1797], ["Ga", 0.5087, 0.25, 0.1797], ["Ga", 0.7413, 0.0, 0.1797], ["Ga", 0.5087, 0.75, 0.1797], ["Ga", 0.7413, 0.5, 0.1797], ["As", 0.125, 0.125, 0.1348], ["Sb", 0.375, 0.375, 0.1348], ["As", 0.125, 0.625, 0.1348], ["Sb", 0.375, 0.875, 0.1348], ["As", 0.625, 0.125, 0.1348], ["Sb", 0.875, 0.375, 0.1348], ["As", 0.625, 0.625, 0.1348], ["Sb", 0.875, 0.875, 0.1348], ["Ga", 0.0064, 0.0055, 0.0909], ["Ga", 0.2394, 0.2471, 0.0905], ["Ga", 0.0083, 0.5037, 0.0937], ["Ga", 0.2417, 0.7467, 0.0915], ["Ga", 0.5101, 0.0033, 0.0889], ["Ga", 0.7347, 0.2493, 0.0879], ["Ga", 0.5121, 0.501, 0.089], ["Ga", 0.7355, 0.7489, 0.0899], ["As", 0.113, 0.3752, 0.0489], ["Sb", 0.3784, 0.1349, 0.0441], ["As", 0.1197, 0.8702, 0.0507], ["Sb", 0.379, 0.6313, 0.0451], ["As", 0.6156, 0.373, 0.0416], ["Sb", 0.8708, 0.1207, 0.0425], ["As", 0.6206, 0.8723, 0.044], ["Sb", 0.8695, 0.6139, 0.0499], ["Ga", 0.9549, 0.2983, 0.0075], ["Ga", 0.249, 0.9859, 0.0116], ["Ga", 0.9813, 0.7619, 0.0099], ["Ga", 0.2409, 0.493, 0.0107], ["Ga", 0.4569, 0.2963, 0.9951], ["Ga", 0.7613, 0.9658, 0.9999], ["Ga", 0.4774, 0.7822, 0.997], ["Ga", 0.7561, 0.4796, 0.0002], ["Al", 0.0214, 0.727, 0.6659], ["O", 0.7503, 0.4466, 0.904], ["Al", 0.7388, 0.1043, 0.9141], ["Al", 0.131, 0.6602, 0.9307], ["Al", 0.398, 0.9233, 0.7112], ["O", 0.359, 0.1965, 0.8701], ["O", 0.7677, 0.3073, 0.5024], ["O", 0.8648, 0.9, 0.4608], ["Al", 0.0996, 0.4716, 0.7749], ["Al", 0.9772, 0.5087, 0.6811], ["Al", 0.4869, 0.6158, 0.5604], ["O", 0.1664, 0.4083, 0.8233], ["Al", 0.7797, 0.0334, 0.5941], ["Al", 0.854, 0.4239, 0.5197], ["O", 0.1193, 0.6194, 0.469], ["O", 0.5083, 0.9867, 0.5052], ["O", 0.3795, 0.3344, 0.5912], ["O", 0.4764, 0.8791, 0.6676], ["O", 0.3929, 0.5371, 0.9144], ["O", 0.9965, 0.5999, 0.6286], ["O", 0.959, 0.2427, 0.6199], ["O", 0.1534, 0.6796, 0.6913], ["O", 0.7617, 0.9965, 0.8762], ["Al", 0.8311, 0.2877, 0.6029], ["O", 0.8585, 0.4021, 0.7984], ["O", 0.1427, 0.0245, 0.8597], ["O", 0.8308, 0.2153, 0.9178], ["Al", 0.4404, 0.3719, 0.6395], ["Al", 0.6938, 0.2712, 0.734], ["O", 0.8717, 0.009, 0.6321], ["O", 0.3511, 0.9626, 0.8991], ["O", 0.1531, 0.5887, 0.8827], ["O", 0.4941, 0.2639, 0.9448], ["Al", 0.8614, 0.3581, 0.9161], ["Al", 0.2307, 0.1588, 0.5295], ["O", 0.0932, 0.0564, 0.7659], ["O", 0.5496, 0.7403, 0.7934], ["Al", 0.0409, 0.0419, 0.8185], ["O", 0.63, 0.1745, 0.7045], ["Al", 0.3285, 0.9512, 0.599], ["O", 0.6265, 0.6745, 0.5538], ["Al", 0.8522, 0.5407, 0.6111], ["Al", 0.2163, 0.0665, 0.6732], ["O", 0.3265, 0.0551, 0.6384], ["O", 0.9696, 0.8702, 0.8988], ["O", 0.9899, 0.4238, 0.5002], ["Al", 0.4567, 0.6583, 0.9022], ["O", 0.9916, 0.4001, 0.8962], ["Al", 0.5306, 0.301, 0.8133], ["O", 0.3673, 0.6859, 0.5454], ["O", 0.5718, 0.9093, 0.8604], ["O", 0.1137, 0.1424, 0.5591], ["Al", 0.7128, 0.4299, 0.6655], ["Al", 0.2913, 0.0611, 0.8642], ["O", 0.6362, 0.3314, 0.7796], ["O", 0.8428, 0.6775, 0.5842], ["O", 0.8438, 0.4201, 0.5752], ["O", 0.3294, 0.3873, 0.9815], ["O", 0.1238, 0.8306, 0.7589], ["O", 0.8705, 0.3899, 0.9746], ["O", 0.1919, 0.5456, 0.9591], ["Al", 0.222, 0.6544, 0.839], ["O", 0.7255, 0.0048, 0.8005], ["O", 0.1377, 0.6724, 0.565], ["Al", 0.6584, 0.6692, 0.9345], ["Al", 0.2761, 0.9063, 0.9402], ["O", 0.664, 0.8115, 0.6164], ["O", 0.3419, 0.1101, 0.5651], ["O", 0.2973, 0.2847, 0.5149], ["Al", 0.9943, 0.7067, 0.5838], ["O", 0.2059, 0.236, 0.6294], ["O", 0.5244, 0.1484, 0.8114], ["O", 0.9875, 0.5129, 0.7398], ["O", 0.0653, 0.3048, 0.7661], ["O", 0.5777, 0.6227, 0.4712], ["O", 0.5381, 0.2105, 0.5427], ["O", 0.0199, 0.8762, 0.6912], ["O", 0.8679, 0.4397, 0.6561], ["O", 0.8245, 0.2106, 0.7505], ["O", 0.1852, 0.8009, 0.9203], ["Al", 0.5003, 0.2345, 0.8949], ["Al", 0.8971, 0.8017, 0.935], ["O", 0.2284, 0.9031, 0.5626], ["O", 0.6942, 0.6011, 0.9773], ["O", 0.9143, 0.6572, 0.6937], ["Al", 0.4263, 0.8822, 0.8597], ["O", 0.238, 0.3687, 0.8919], ["O", 0.7866, 0.5377, 0.5013], ["O", 0.4909, 0.6514, 0.6139], ["O", 0.7567, 0.7696, 0.5047], ["Al", 0.3485, 0.1927, 0.6113], ["O", 0.5216, 0.7374, 0.9449], ["O", 0.7, 0.0318, 0.9576], ["Al", 0.0779, 0.172, 0.6076], ["Al", 0.1653, 0.944, 0.5148], ["O", 0.7546, 0.6064, 0.7626], ["O", 0.5628, 0.6822, 0.6841], ["O", 0.8747, 0.8602, 0.9845], ["O", 0.0006, 0.6995, 0.9552], ["Al", 0.1992, 0.3194, 0.6727], ["O", 0.5041, 0.474, 0.5507], ["Al", 0.058, 0.7596, 0.7996], ["O", 0.1064, 0.6133, 0.8018], ["O", 0.8843, 0.9597, 0.7534], ["O", 0.2316, 0.4833, 0.7452], ["Al", 0.6157, 0.1818, 0.6527], ["Al", 0.1609, 0.1907, 0.7584], ["Al", 0.4328, 0.3507, 0.5376], ["O", 0.3934, 0.3697, 0.8066], ["O", 0.1939, 0.0127, 0.9614], ["O", 0.4607, 0.5513, 0.7482], ["O", 0.2696, 0.1848, 0.7975], ["O", 0.095, 0.0519, 0.6433], ["Al", 0.8921, 0.6306, 0.7452], ["O", 0.2014, 0.1934, 0.7063], ["Al", 0.733, 0.457, 0.7772], ["O", 0.7086, 0.2957, 0.6367], ["O", 0.7972, 0.9177, 0.5579], ["O", 0.609, 0.1374, 0.8852], ["Al", 0.6429, 0.475, 0.8714], ["Al", 0.4316, 0.6921, 0.7706], ["O", 0.4769, 0.9585, 0.5863], ["O", 0.1558, 0.7888, 0.8404], ["Al", 0.1016, 0.6981, 0.5131], ["Al", 0.3511, 0.4878, 0.7773], ["Al", 0.2954, 0.4484, 0.9326], ["Al", 0.1126, 0.4415, 0.8739], ["Al", 0.4184, 0.7325, 0.6507], ["Al", 0.9932, 0.945, 0.6434], ["Al", 0.8277, 0.0824, 0.7756], ["O", 0.9764, 0.7595, 0.5312], ["O", 0.9814, 0.9054, 0.8199], ["O", 0.5466, 0.4435, 0.6677], ["O", 0.5504, 0.3513, 0.8639], ["Al", 0.6738, 0.6696, 0.8034], ["O", 0.6645, 0.1368, 0.4757], ["O", 0.2469, 0.9357, 0.6991], ["Al", 0.8884, 0.8731, 0.5139], ["Al", 0.2336, 0.5363, 0.6914], ["O", 0.4727, 0.2233, 0.6435], ["Al", 0.6815, 0.2032, 0.5254], ["O", 0.3228, 0.4032, 0.6735], ["O", 0.4426, 0.3858, 0.4792], ["O", 0.3133, 0.8042, 0.6208], ["O", 0.7544, 0.7819, 0.829], ["O", 0.3351, 0.6171, 0.8051], ["O", 0.1149, 0.4432, 0.6773], ["Al", 0.9249, 0.2815, 0.7838], ["Al", 0.684, 0.6332, 0.5061], ["O", 0.5963, 0.6121, 0.8898], ["Al", 0.5687, 0.9253, 0.6268], ["O", 0.3567, 0.6166, 0.6789], ["Al", 0.1013, 0.8771, 0.879], ["Al", 0.8439, 0.8691, 0.7974], ["Al", 0.2124, 0.7972, 0.7183], ["O", 0.7701, 0.1687, 0.5689], ["Al", 0.6271, 0.6733, 0.6354], ["Al", 0.4909, 0.558, 0.6956], ["O", 0.6602, 0.526, 0.8211], ["Al", 0.0269, 0.9343, 0.7401], ["O", 0.6488, 0.0513, 0.6259], ["O", 0.3579, 0.788, 0.7373], ["O", 0.2305, 0.0572, 0.492], ["O", 0.3639, 0.9825, 0.8249], ["Al", 0.4006, 0.0879, 0.7886], ["Al", 0.6338, 0.0463, 0.8423], ["Al", 0.477, 0.0675, 0.5459], ["O", 0.7559, 0.773, 0.9164], ["O", 0.7253, 0.4125, 0.7198], ["O", 0.715, 0.5576, 0.6346], ["O", 0.1926, 0.8059, 0.4945], ["O", 0.4202, 0.0366, 0.7413], ["Al", 0.7343, 0.7757, 0.5663], ["O", 0.0219, 0.8133, 0.6205], ["O", 0.9213, 0.745, 0.7774], ["Al", 0.7125, 0.858, 0.8737], ["O", 0.3803, 0.7447, 0.8693], ["Al", 0.264, 0.7528, 0.5713], ["Al", 0.283, 0.3097, 0.8399], ["O", 0.3535, 0.8726, 0.9849], ["O", 0.0167, 0.9648, 0.5055], ["O", 0.9331, 0.1449, 0.8115]]}, "structure_after_r2scan": {"lattice_angstrom": [[11.814, 0.0, 0.0], [0.0, 11.814, 0.0], [0.0, 0.0, 32.862]], "sites_fractional": [["Ga", 0.9905, 0.9773, 0.4461], ["Ga", 0.3127, 0.2983, 0.4546], ["Ga", 0.0259, 0.4853, 0.4505], ["Ga", 0.2114, 0.7335, 0.4408], ["Ga", 0.5494, 0.0259, 0.4532], ["Ga", 0.7378, 0.2538, 0.4446], ["Ga", 0.5134, 0.4902, 0.4474], ["Ga", 0.76, 0.7806, 0.4424], ["As", 0.1512, 0.3766, 0.406], ["Sb", 0.3831, 0.1247, 0.4112], ["As", 0.1161, 0.874, 0.3986], ["Sb", 0.3759, 0.6252, 0.4067], ["As", 0.6257, 0.3745, 0.3995], ["Sb", 0.8908, 0.1388, 0.406], ["As", 0.6256, 0.8866, 0.4026], ["Sb", 0.8753, 0.6137, 0.4089], ["Ga", 0.0239, 0.2587, 0.3603], ["Ga", 0.2453, 0.0051, 0.3612], ["Ga", 0.9985, 0.7388, 0.359], ["Ga", 0.2462, 0.5076, 0.3588], ["Ga", 0.5048, 0.2435, 0.3597], ["Ga", 0.75, 0.0098, 0.3603], ["Ga", 0.508, 0.7518, 0.3609], ["Ga", 0.7439, 0.5037, 0.3591], ["As", 0.125, 0.125, 0.3146], ["Sb", 0.375, 0.375, 0.3146], ["As", 0.125, 0.625, 0.3146], ["Sb", 0.375, 0.875, 0.3146], ["As", 0.625, 0.125, 0.3146], ["Sb", 0.875, 0.375, 0.3146], ["As", 0.625, 0.625, 0.3146], ["Sb", 0.875, 0.875, 0.3146], ["Ga", 0.0087, 0.0, 0.2696], ["Ga", 0.2413, 0.25, 0.2696], ["Ga", 0.0087, 0.5, 0.2696], ["Ga", 0.2413, 0.75, 0.2696], ["Ga", 0.5087, 0.0, 0.2696], ["Ga", 0.7413, 0.25, 0.2696], ["Ga", 0.5087, 0.5, 0.2696], ["Ga", 0.7413, 0.75, 0.2696], ["As", 0.125, 0.375, 0.2247], ["Sb", 0.375, 0.125, 0.2247], ["As", 0.125, 0.875, 0.2247], ["Sb", 0.375, 0.625, 0.2247], ["As", 0.625, 0.375, 0.2247], ["Sb", 0.875, 0.125, 0.2247], ["As", 0.625, 0.875, 0.2247], ["Sb", 0.875, 0.625, 0.2247], ["Ga", 0.0087, 0.25, 0.1797], ["Ga", 0.2413, 0.0, 0.1797], ["Ga", 0.0087, 0.75, 0.1797], ["Ga", 0.2413, 0.5, 0.1797], ["Ga", 0.5087, 0.25, 0.1797], ["Ga", 0.7413, 0.0, 0.1797], ["Ga", 0.5087, 0.75, 0.1797], ["Ga", 0.7413, 0.5, 0.1797], ["As", 0.125, 0.125, 0.1348], ["Sb", 0.375, 0.375, 0.1348], ["As", 0.125, 0.625, 0.1348], ["Sb", 0.375, 0.875, 0.1348], ["As", 0.625, 0.125, 0.1348], ["Sb", 0.875, 0.375, 0.1348], ["As", 0.625, 0.625, 0.1348], ["Sb", 0.875, 0.875, 0.1348], ["Ga", 0.0074, 0.0042, 0.0903], ["Ga", 0.2412, 0.2451, 0.09], ["Ga", 0.0088, 0.5031, 0.0932], ["Ga", 0.2426, 0.7456, 0.0909], ["Ga", 0.511, 0.002, 0.0881], ["Ga", 0.735, 0.2483, 0.0874], ["Ga", 0.5131, 0.4994, 0.0884], ["Ga", 0.737, 0.7471, 0.0895], ["As", 0.1129, 0.3729, 0.0476], ["Sb", 0.377, 0.1307, 0.0419], ["As", 0.1192, 0.8673, 0.0487], ["Sb", 0.3783, 0.6278, 0.0437], ["As", 0.6157, 0.3702, 0.0397], ["Sb", 0.869, 0.1163, 0.041], ["As", 0.6212, 0.8682, 0.0423], ["Sb", 0.8703, 0.6118, 0.0482], ["Ga", 0.9557, 0.2932, 0.0063], ["Ga", 0.2485, 0.9811, 0.0086], ["Ga", 0.9806, 0.7595, 0.0071], ["Ga", 0.2424, 0.4875, 0.0083], ["Ga", 0.4571, 0.2897, 0.9926], ["Ga", 0.7609, 0.9614, 0.997], ["Ga", 0.4783, 0.7759, 0.995], ["Ga", 0.7606, 0.4745, 0.9989], ["Al", 0.0158, 0.7181, 0.6626], ["O", 0.7488, 0.4303, 0.8991], ["Al", 0.7356, 0.0931, 0.9108], ["Al", 0.1291, 0.6504, 0.9282], ["Al", 0.3931, 0.9116, 0.7085], ["O", 0.3561, 0.1879, 0.8664], ["O", 0.7582, 0.3053, 0.499], ["O", 0.8604, 0.8937, 0.4573], ["Al", 0.0899, 0.4597, 0.7713], ["Al", 0.9721, 0.4986, 0.6771], ["Al", 0.4815, 0.6085, 0.5561], ["O", 0.1622, 0.4002, 0.8204], ["Al", 0.7744, 0.0266, 0.5904], ["Al", 0.8523, 0.4156, 0.5163], ["O", 0.1138, 0.6142, 0.4654], ["O", 0.5079, 0.9792, 0.5024], ["O", 0.3769, 0.3276, 0.5878], ["O", 0.47, 0.87, 0.664], ["O", 0.3903, 0.528, 0.9082], ["O", 0.9911, 0.5903, 0.6243], ["O", 0.9528, 0.2313, 0.6153], ["O", 0.1474, 0.6695, 0.6876], ["O", 0.7603, 0.9898, 0.8713], ["Al", 0.826, 0.2805, 0.5994], ["O", 0.8543, 0.3928, 0.7943], ["O", 0.1397, 0.0115, 0.8558], ["O", 0.8279, 0.2026, 0.9157], ["Al", 0.4343, 0.3614, 0.6368], ["Al", 0.6883, 0.2626, 0.7304], ["O", 0.8665, 0.9998, 0.628], ["O", 0.3484, 0.9546, 0.896], ["O", 0.1432, 0.5782, 0.8796], ["O", 0.4912, 0.2596, 0.9414], ["Al", 0.8588, 0.3451, 0.9146], ["Al", 0.2258, 0.1525, 0.5258], ["O", 0.0873, 0.0451, 0.7625], ["O", 0.546, 0.7282, 0.7885], ["Al", 0.0352, 0.0306, 0.8158], ["O", 0.6248, 0.1671, 0.7004], ["Al", 0.3236, 0.9402, 0.5969], ["O", 0.6218, 0.6657, 0.5497], ["Al", 0.847, 0.5326, 0.6076], ["Al", 0.2102, 0.0537, 0.6705], ["O", 0.3179, 0.0473, 0.6346], ["O", 0.9686, 0.8586, 0.8937], ["O", 0.9859, 0.4065, 0.4946], ["Al", 0.4571, 0.6502, 0.8993], ["O", 0.9887, 0.3827, 0.8932], ["Al", 0.5255, 0.2921, 0.8099], ["O", 0.3631, 0.6792, 0.5401], ["O", 0.5711, 0.9026, 0.8561], ["O", 0.1093, 0.1301, 0.5555], ["Al", 0.7069, 0.4208, 0.6617], ["Al", 0.2878, 0.0524, 0.8614], ["O", 0.6297, 0.3237, 0.7756], ["O", 0.8369, 0.6704, 0.5812], ["O", 0.8408, 0.4118, 0.5714], ["O", 0.3315, 0.3832, 0.9788], ["O", 0.1181, 0.8185, 0.7555], ["O", 0.8706, 0.3804, 0.9719], ["O", 0.1939, 0.5384, 0.9559], ["Al", 0.2049, 0.6381, 0.8344], ["O", 0.7196, 0.9954, 0.796], ["O", 0.1328, 0.6647, 0.5613], ["Al", 0.6588, 0.6629, 0.9314], ["Al", 0.2771, 0.8964, 0.9379], ["O", 0.6563, 0.802, 0.6125], ["O", 0.3375, 0.1052, 0.561], ["O", 0.2905, 0.2795, 0.5111], ["Al", 0.9887, 0.6985, 0.5806], ["O", 0.1994, 0.2297, 0.6246], ["O", 0.5205, 0.1399, 0.8073], ["O", 0.9808, 0.5018, 0.7351], ["O", 0.0596, 0.2942, 0.7627], ["O", 0.5871, 0.6132, 0.465], ["O", 0.5317, 0.2036, 0.5382], ["O", 0.0136, 0.8665, 0.6882], ["O", 0.8622, 0.4301, 0.6518], ["O", 0.8186, 0.202, 0.747], ["O", 0.1871, 0.79, 0.917], ["Al", 0.4982, 0.2263, 0.8919], ["Al", 0.8965, 0.7952, 0.9317], ["O", 0.225, 0.8952, 0.5596], ["O", 0.704, 0.5909, 0.9718], ["O", 0.9076, 0.6468, 0.6892], ["Al", 0.4261, 0.8764, 0.8572], ["O", 0.2366, 0.3609, 0.8889], ["O", 0.7945, 0.5363, 0.4991], ["O", 0.4844, 0.6421, 0.6094], ["O", 0.7521, 0.764, 0.5016], ["Al", 0.3417, 0.1847, 0.6076], ["O", 0.5218, 0.7268, 0.9427], ["O", 0.6965, 0.0143, 0.9527], ["Al", 0.0729, 0.1615, 0.6041], ["Al", 0.1589, 0.9391, 0.5128], ["O", 0.748, 0.5954, 0.7588], ["O", 0.5546, 0.6718, 0.6795], ["O", 0.8751, 0.8558, 0.9806], ["O", 0.9999, 0.6935, 0.9522], ["Al", 0.1922, 0.3085, 0.6689], ["O", 0.4985, 0.4682, 0.5441], ["Al", 0.0474, 0.7517, 0.7964], ["O", 0.092, 0.6021, 0.7979], ["O", 0.8752, 0.9513, 0.7477], ["O", 0.2229, 0.4739, 0.7419], ["Al", 0.61, 0.1732, 0.6488], ["Al", 0.1556, 0.1793, 0.7551], ["Al", 0.4284, 0.3421, 0.534], ["O", 0.3881, 0.3601, 0.803], ["O", 0.1925, 0.0021, 0.9578], ["O", 0.4507, 0.5417, 0.7452], ["O", 0.2647, 0.1749, 0.7937], ["O", 0.0894, 0.0426, 0.64], ["Al", 0.8851, 0.6196, 0.7407], ["O", 0.1941, 0.1819, 0.7025], ["Al", 0.7276, 0.4472, 0.7742], ["O", 0.7021, 0.2873, 0.6324], ["O", 0.7907, 0.9109, 0.5544], ["O", 0.6064, 0.1292, 0.8815], ["Al", 0.6396, 0.465, 0.8686], ["Al", 0.4236, 0.6817, 0.7687], ["O", 0.4707, 0.9511, 0.5832], ["O", 0.1479, 0.7762, 0.8369], ["Al", 0.0957, 0.6922, 0.5098], ["Al", 0.3414, 0.4775, 0.7745], ["Al", 0.2969, 0.4402, 0.9298], ["Al", 0.1087, 0.4292, 0.872], ["Al", 0.4131, 0.7212, 0.6474], ["Al", 0.987, 0.936, 0.6406], ["Al", 0.822, 0.0729, 0.7713], ["O", 0.97, 0.7518, 0.5278], ["O", 0.9741, 0.8953, 0.8133], ["O", 0.5405, 0.4344, 0.6644], ["O", 0.5462, 0.3424, 0.8602], ["Al", 0.6691, 0.6589, 0.8004], ["O", 0.6607, 0.1326, 0.4714], ["O", 0.2428, 0.9221, 0.6949], ["Al", 0.8819, 0.8656, 0.5107], ["Al", 0.2274, 0.525, 0.6881], ["O", 0.4671, 0.2127, 0.6395], ["Al", 0.6755, 0.1977, 0.5216], ["O", 0.3166, 0.3908, 0.6704], ["O", 0.4398, 0.3754, 0.4748], ["O", 0.3095, 0.7928, 0.6168], ["O", 0.7497, 0.7727, 0.8247], ["O", 0.3235, 0.6075, 0.8021], ["O", 0.1094, 0.4333, 0.6727], ["Al", 0.9192, 0.2707, 0.7807], ["Al", 0.685, 0.6248, 0.5029], ["O", 0.5971, 0.6034, 0.8869], ["Al", 0.5631, 0.9168, 0.6237], ["O", 0.3501, 0.6044, 0.6747], ["Al", 0.1038, 0.865, 0.8771], ["Al", 0.835, 0.8604, 0.792], ["Al", 0.2069, 0.7856, 0.7153], ["O", 0.7643, 0.1618, 0.5648], ["Al", 0.6202, 0.6626, 0.6311], ["Al", 0.4839, 0.5479, 0.6929], ["O", 0.6562, 0.5159, 0.8181], ["Al", 0.0191, 0.9219, 0.7379], ["O", 0.6435, 0.043, 0.6219], ["O", 0.3527, 0.7761, 0.734], ["O", 0.2244, 0.0503, 0.4885], ["O", 0.3614, 0.9747, 0.8219], ["Al", 0.3953, 0.0794, 0.7854], ["Al", 0.6312, 0.0387, 0.8385], ["Al", 0.4716, 0.0599, 0.5427], ["O", 0.7556, 0.7661, 0.9121], ["O", 0.7205, 0.4031, 0.7156], ["O", 0.7082, 0.5472, 0.6301], ["O", 0.1857, 0.801, 0.4917], ["O", 0.4122, 0.0271, 0.7378], ["Al", 0.7286, 0.7683, 0.5629], ["O", 0.0158, 0.8048, 0.6173], ["O", 0.9136, 0.7375, 0.7712], ["Al", 0.7116, 0.851, 0.8699], ["O", 0.3876, 0.7392, 0.8661], ["Al", 0.2601, 0.744, 0.5672], ["Al", 0.2795, 0.3014, 0.8373], ["O", 0.3553, 0.8662, 0.9819], ["O", 0.0106, 0.9573, 0.503], ["O", 0.9277, 0.1339, 0.8075]]}, "definitions": "The barrier for holes is the channel's valence edge less the insulator's, and that for electrons is the insulator's conduction edge less the channel's. By our own rule, the glass's valence edge passes over one filled level for every 20 anions, which in oxides usually puts it 0.2 to 0.7 eV under the highest, and with nitrogen can put it further. Its conduction edge passes over up to as many empty levels that are spread over fewer than ten atoms.", "run_times": ["r²SCAN and HSE06 on the channel's crystal in our DFT code (8 atoms): 91 s on 16 vCPUs (AMD EPYC).", "melt, quench and vibrations of the glass with PET-MAD, 6 runs (125 atoms): 1,840 to 2,189 s each on 4 vCPUs (Intel Xeon).", "r²SCAN relaxation of the glass in our DFT code, 6 runs (125 atoms): 111 to 282 s each on 16 vCPUs (AMD EPYC, Intel Xeon).", "levels of the glass in our DFT code, once with HSE06 and twice with dielectric-dependent PBE0, 6 runs (125 atoms): 141 to 354 s each on 16 vCPUs (AMD EPYC, Intel Xeon).", "melt and quench of the insulator on the channel with PET-MAD, 10 runs (270 atoms): 1,065 to 2,149 s each on 16 vCPUs (AMD EPYC, Intel Xeon).", "r²SCAN relaxation of the stack in our DFT code, 10 runs (270 atoms): 179 to 765 s each on 16 vCPUs (AMD EPYC, Intel Xeon)."]}